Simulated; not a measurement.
{"formula": "KNa2UBr6", "space_group": "R3", "property": "band gap", "method": {"name": "HSE06, without phonons or spin–orbit coupling", "program": "dft", "known_error": "We have no test on such magnets, and in our tests on four magnetic dioxides of actinides HSE06 missed the measured gap by 0.3 eV on average."}, "notes": ["Spin–orbit coupling, which is left out, splits a partly filled f shell, and may change this gap markedly.", "Coordinates of k are in the reciprocal axes of the conventional cell.", "The remaining notes are on the crystal's structure and ground state.", "The ground state's moments on uranium are the spins alone, without the orbital moments that spin–orbit coupling brings. The real moments on uranium, and their order, may be quite different, or they may vanish.", "r²SCAN+U can choose the wrong magnetic order, or give one to a crystal that really has none."], "caution": "Some of these results are doubtful; see the notes after them.", "values": {"band_gap_eV": 3.19, "gap_type": "direct", "valence_top_at": "Γ", "conduction_bottom_at": "Γ", "least_direct_gap_eV": 3.19, "band_gap_with_spin_orbit_eV": null, "sizes_of_the_largest_moments_within_atomic_spheres_μB": {"U": 2.79}}, "structure": {"cell": {"a": 7.606, "c": 20.628}, "sites": [["K", "3a", 0, 0, 0], ["Na", "3a", 0, 0, 0.1988], ["Na", "3a", 0, 0, 0.7102], ["U", "3a", 0, 0, 0.5154], ["Br", "9b", 0.0094, 0.3473, 0.7783], ["Br", "9b", 0.0661, 0.7138, 0.2745]], "relaxed_in": "r²SCAN+U (U = 1 eV on uranium)", "starting_structure": "a calculated one from the Alexandria database"}, "ground_state": {"method": "r²SCAN+U", "program": "dft", "energy_above_hull_meV_per_atom": 30, "band_gap_eV": 2.64, "band_gap_with_spin_orbit_eV": 2.45, "magnetic_order": "ferromagnetic", "kind_of_order_is_decided_in_this_method": false}, "notes_on_the_results": {"notes": ["Both edges belong to the majority spin.", "The valence bands are as high at a point near k = (0.38, −0.26, 0.38), to within 0.01 eV.", "HSE06's state is the lower of two that were found with the d or f orbitals filled differently, by 102 meV per atom.", "HSE06 with spin–orbit coupling isn't set up here for magnets. The change that the coupling makes in r²SCAN+U would leave a gap of 3.01 eV, but what it does to this partly filled shell there needn't hold in HSE06.", "The remaining notes are on the crystal's structure and ground state.", "The magnetic order is undecided, since the lowest states are too close to rank with confidence. The spins lie 7.6 Å or more apart and hardly couple, so they would be paramagnetic at all but the lowest temperatures."]}, "run_times": {"this_property": ["HSE06 single point with band energies, 2 runs (10 atoms, 25 k-points, bands at 4 k-points, spin-polarised): 3.5 to 4.8 min each on 16 vCPUs (Intel Xeon).", "PBEsol+U single point, 2 runs (10 atoms, 2×2×2 k-mesh, spin-polarised): 12 to 94 s each on 4 vCPUs (Intel Xeon).", "PBEsol+U search for the lowest filling of the orbitals (10 atoms, 2×2×2 k-mesh, spin-polarised, light settings): 2.4 min on 4 vCPUs (Intel Xeon).", "Together these used 2.5 vCPU-hours."]}}